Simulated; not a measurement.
{"formula": "BaZrF6", "space_group": "Cmme", "property": "point defect", "of": {"defect": "La on Ba's site"}, "method": {"name": "HSE06 supercell at one k-point, with the atoms held where r²SCAN left them after a search in PBEsol, and corrected for its size", "program": "VASP 6.6.1, with our DFT code for the band gap and the permittivities, and pydefect 0.10.1 for the correction"}, "notes": ["Charges from +1 to −1 were calculated, in a supercell of 96 atoms whose images lie 10.9 Å apart. There, at one mean-value k-point, away from Γ, VASP relaxed ten defect structures with PBEsol, and then, with r²SCAN, the best at each charge that the defect held. A relaxation stops, often at its first step in the second functional, once it is predicted to gain under 4 meV more in the first or 8 meV in the second, and that gain is counted. One that runs out of steps may have up to 50 meV left. The size correction (after Kumagai and Oba) uses a static permittivity of 8.8 to 13.8 by axis.", "Only the nearest neighbours are listed, so longer bonds may be left out.", "The remaining notes are on the crystal's structure and ground state.", "A real form can lie above another if it is made at high pressure or temperature. DFT can also misrank two forms, as r²SCAN puts rutile above anatase, and hcp Co above bcc.", "The gap of a halide in r²SCAN is typically 25 to 35% too narrow, by our tests."], "caution": "Some of these results are doubtful; see the notes after them.", "structure": {"cell": {"a": 7.626, "b": 11.514, "c": 5.464}, "sites": [["Ba", "4g", 0, 0.25, 0.4377], ["Zr", "4a", 0.25, 0, 0], ["F", "8m", 0, 0.0658, 0.1586], ["F", "16o", 0.1924, 0.1265, 0.7518]], "relaxed_in": "r²SCAN", "starting_structure": "a measured one from the Crystallography Open Database"}, "values": {"host_band_gap_eV": 8.72, "stable_charges": null, "transition_levels": [{"charges": "+1/0", "above_valence_band_eV": null, "below_conduction_band_eV": null}]}, "ground_state": {"method": "r²SCAN", "program": "our DFT code", "energy_above_hull_meV_per_atom": 9, "magnetic_order": "none"}, "notes_on_the_results": {"notes": ["VASP then ran HSE06 on two of the defect's structures and on the perfect cell, with the atoms held. Those are the states that were stable in r²SCAN or might become so, with any other spin that lay lowest in PBEsol but that neither of the two could hold, and the hybrid hasn't tested any other charge. The valence-band top is the perfect cell's highest level, moved by r²SCAN's step from its k-point to the true top, and the gap of 8.7 eV is HSE06's by our DFT code.", "The study in r²SCAN has these doubts. At a charge of 0 the electron settles on La, whose empty 4f levels r²SCAN puts too low, so that charge's energy and levels aren't settled. The hybrid ran only on its structures, so a level beside a charge of 0 isn't settled here either.", "As the Fermi level rises through the gap, the defect's charge seems to go from +1 to 0. (+1/0) isn't settled: at a charge of 0, the study in r²SCAN, with self-interaction taken out, traps its electron, and the hybrid binds it less than that study does, and by under 0.6 eV if at all, on a structure from that study. It isn't known whether the defect can turn negative.", "Counting from the valence-band top, the study from r²SCAN's energies, in the same gap, has (+1/0) at 5.88 eV. That study's energy at a charge of 0 isn't plain r²SCAN's, whose self-interaction tends to spread a carrier. The trapped electron's energy is taken from its orbital, as calculated in the same structure without that carrier. Not all of that study's levels are settled.", "At a charge of +1, it has 10 F at 2.44 to 2.92 Å, where Ba had 10 F at 2.61 to 2.93 Å.", "With self-interaction taken out, the study in r²SCAN traps an electron 2.84 eV from the conduction-band bottom, at a charge of 0. Methods can differ by half an eV or more on such a carrier, even on one structure.", "Where La has a partly filled d or f shell, its levels are less sure, since its structures and spins come from semilocal functionals, and a hybrid too can misplace such a shell. At a charge of −1 the extra electrons spread widely from each of the search's usual starting structures that settled in PBEsol, whose conduction band lies too low. A DX centre isn't ruled out.", "These further numbers aren't settled. A state at a charge of 0 isn't counted, since a carrier is bound less than in r²SCAN with its self-interaction taken out. If it is counted, then by HSE06's own states, at +1 and 0, (+1/0) lies 0.30 eV below the conduction-band bottom.", "No starting structure put a second electron into the first one's distortion, so a state with two may lie lower than any here, which would deepen its level or add one.", "HSE06 often makes so wide a gap too narrow, by a few tenths of an eV or, in the widest, by over 2 eV, so levels may lie further from one edge or both than is given, and one just inside the true gap may be missed.", "The remaining notes are on the crystal's structure and ground state.", "The crystal lies 9 meV per atom above another structure of this formula, a measured one (COD 2106543) in space group P2_1/c."], "on_the_method": {"known_error": "Twenty donors' levels were 0.13 eV from measured ones on average, but the eight deeper than 0.1 eV were 0.3 off and the worst 1.2."}}, "run_times": {"this_property": ["Our DFT code, r²SCAN single point (16 atoms, 48 k-points): 11 s on 4 vCPUs (AMD EPYC).", "Our DFT code, HSE06 single point with band energies (16 atoms, 36 k-points, bands at 3 k-points): 67 s on 16 vCPUs (AMD EPYC).", "Our DFT code, r²SCAN single point with band energies (16 atoms, 90 k-points, bands at 4 k-points): 16 s on 4 vCPUs (AMD EPYC).", "Our DFT code, r²SCAN DFPT Γ-point phonons, permittivity and Born charges with their ground state (16 atoms, 48 k-points, further k-points of its own for the field's response): 29 s on 16 vCPUs (AMD EPYC).", "pydefect, finite-size charge corrections, 16 runs: 2 to 3 s each on 4 vCPUs (AMD EPYC), summing to 35 s.", "Its runs, timed or not, include those on the perfect crystal, and the semilocal search for the defect's structures."]}}